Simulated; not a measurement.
{"formula": "Sr2ZnTaO6", "space_group": "C2/m", "property": "electric field gradients and quadrupole couplings", "method": {"name": "r²SCAN", "program": "dft", "known_error": "In our tests on 74 crystals, none a known magnet or with a U, 83 quadrupole couplings lay typically 10% from the measured ones, but small ones can be far off, and in four salts with nearly degenerate d orbitals Fe's Mössbauer splittings were mostly 1.6 to 3 times too large."}, "notes": ["The gradients are for atoms at rest. Vzz is the tensor's principal value of largest size. A coupling is the size of eQVzz/h, for the isotope's tabulated quadrupole moment Q (Stone, IAEA, INDC(NDS)-0833, 2021). A site's number counts its element's sites in the structure's order.", "Spin–orbit coupling is left out, which can move the gradients at and beside Ta. In our tests it moved some heavy elements' by next to nothing, and Bi's in Bi₂Se₃ by over half.", "The gradients are those of the magnetic state, whose order, uneven filling of the orbitals or slight distortion can give a site a gradient or an asymmetry that the structure's symmetry forbids. Where it makes a site's atoms differ, the largest is given. An NQR line leaves out the hyperfine field of that order, which would split it.", "The remaining notes are on the crystal's structure and ground state.", "r²SCAN can give a metal moments that are too large, or that the real one lacks, and can choose the wrong order."], "caution": "Some of these results are doubtful; see the notes after them.", "values": {"sites": {"Sr": {"Vzz_1e21_V_per_m2": -2.4, "asymmetry": 0.51, "isotope": "87Sr", "quadrupole_coupling_size_MHz": 17.7, "highest_NQR_line_MHz": 2.89}, "Zn": {"Vzz_1e21_V_per_m2": 0.26, "asymmetry": 0.58, "Vzz_axis": "along b", "isotope": "67Zn", "quadrupole_coupling_size_MHz": 0.778, "highest_NQR_line_MHz": 0.221}, "Ta": {"Vzz_1e21_V_per_m2": 2.29, "asymmetry": 0.86, "isotope": "181Ta", "quadrupole_coupling_size_MHz": 176, "highest_NQR_line_MHz": 34.7}, "O1": {"Vzz_1e21_V_per_m2": 5.32, "asymmetry": 0.1, "isotope": "17O", "quadrupole_coupling_size_MHz": 3.3, "highest_NQR_line_MHz": 0.987}, "O2": {"Vzz_1e21_V_per_m2": 5.21, "asymmetry": 0.03, "isotope": "17O", "quadrupole_coupling_size_MHz": 3.22, "highest_NQR_line_MHz": 0.967}}}, "structure": {"cell": {"a": 9.741, "b": 5.614, "c": 5.667, "beta": 125.6}, "sites": [["Sr", "4i", 0.2507, 0, 0.7537], ["Zn", "2a", 0, 0, 0], ["Ta", "2d", 0, 0.5, 0.5], ["O", "4i", 0.2539, 0, 0.3079], ["O", "8j", 0.0283, 0.2536, 0.7733]], "relaxed_in": "r²SCAN", "starting_structure": "a calculated one from the Open Quantum Materials Database"}, "ground_state": {"method": "r²SCAN", "program": "dft", "energy_above_hull_meV_per_atom": 69, "magnetic_order": "ferromagnetic"}, "notes_on_the_results": {"notes": ["At Zn, a coarser mesh of k-points changes the gradient by 8%.", "At Sr, Ta, O1 and O2, a coarser mesh of k-points may change the gradient by up to a quarter, or by 0.04 × 10²¹ V/m² where it is small.", "Where the asymmetry is near 1, Vzz's sign and axis say little.", "The remaining notes are on the crystal's structure and ground state.", "The crystal's carriers and moments are those of holes in its anions' p bands. A functional without exact exchange spreads such holes too far, and so can a hybrid on the same symmetric structure. A real crystal would probably trap them, on single anions or in bonds between two, and not be a magnetic metal."]}, "run_times": {"this_property": ["r²SCAN single point with electric field gradients, 2 runs (10 atoms, spin-polarised): 2.2 min (1,584 k-points) and 2.6 min (15×15×15 k-mesh) on 16 vCPUs (Intel Xeon)."]}}